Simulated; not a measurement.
{"formula": "YSc3Se4", "space_group": "Cmmm", "property": "relaxed structure and formation energy", "method": {"name": "r²SCAN", "program": "dft", "known_error": "On compounds other than oxides and halides in our tests, it missed measured formation enthalpies by 0.06 eV per atom and volumes by 1.6% on average. Its competing phases and elements may have used any of our builds. Put on one zero, their energies agreed within 0.13 meV per atom in nine of ten, but about one magnetic run in fifty ended in another state."}, "notes": ["A learned potential took the relaxation's first steps, and DFT finished it. No distortion of lower symmetry was looked for, except any that an order of spins or orbitals brings, so the crystal may be unstable against one.", "The hull is built from a list of measured and predicted phases of these elements, in the same method. Most of those were relaxed by a learned potential and then loosely by DFT, which in a few left the potential's cell as it was.", "In our tests the cohesive energies of 22 transition metals missed by 0.4 eV per atom on average, and a compound carries its elements' errors in proportion.", "The states at the Fermi level are averaged over about 0.1 eV.", "A label such as Sc1 counts that element's sites, in the structure's order.", "The formation energy is relative to hcp Y (ferromagnetic in r²SCAN, unlike the real metal; the moments lower that metal by about 40 meV per Y atom), hcp Sc (ferromagnetic in r²SCAN, unlike the real metal; the moments lower that metal by about 40 meV per Sc atom) and trigonal Se.", "Our list of phases has no other structure of this formula, so none was compared."], "structure": {"cell": {"a": 7.842, "b": 11.08, "c": 3.918}, "sites": [["Y", "2a", 0, 0, 0], ["Sc", "2b", 0.5, 0, 0], ["Sc", "4f", 0.25, 0.25, 0.5], ["Se", "4h", 0.2606, 0, 0.5], ["Se", "4i", 0, 0.2553, 0]], "relaxed_in": "r²SCAN", "before_relaxation": {"source": "a calculated one from the Alexandria database", "space_group": "Cmmm", "cell": {"a": 7.9, "b": 11.122, "c": 3.913}, "sites": [["Y", "2a", 0, 0, 0], ["Sc", "2b", 0.5, 0, 0], ["Sc", "4f", 0.25, 0.25, 0.5], ["Se", "4h", 0.2611, 0, 0.5], ["Se", "4i", 0, 0.2555, 0]]}}, "values": {"formation_energy_eV_per_atom": -1.842, "energy_above_hull_meV_per_atom": 37, "cohesive_energy_eV_per_atom": 5.13, "band_gap_eV": 0.0, "states_at_fermi_level_per_eV_per_atom": 0.58, "unenhanced_sommerfeld_coefficient_mJ_per_K2_per_mol_of_atoms": 1.37, "density_g_per_cm3": 5.26, "volume_Å3_per_atom": 21.28, "magnetic_order": "none", "dimensions_of_bonding": 3, "is_polar": false, "nearest_neighbours_Å": {"Sc–Se": 2.71, "Y–Se": 2.83}, "neighbours": {"Y": "6 Se at 2.83 Å [YSe₆ octahedron]", "Sc1": "6 Se at 2.71 Å [ScSe₆ octahedron]", "Sc2": "6 Se at 2.77 Å [ScSe₆ octahedron]", "Se1": "4 Sc (2 at 2.71 and 2 at 2.77 Å) and 2 Y at 2.83 Å", "Se2": "5 Sc (1 at 2.71 and 4 at 2.77 Å) and 1 Y at 2.83 Å"}, "shortest_distances_of_other_pairs_Å": {"Y–Y": 3.92, "Sc–Sc": 3.92, "Y–Sc": 3.92}, "lowest_mixture_of_other_formulas": [{"formula": "ScSe", "space_group": "P6_3/mmc", "share_of_atoms": 0.75, "formation_energy_eV_per_atom": -1.836, "structure_is_by_analogy": true}, {"formula": "YSe", "space_group": "Fm-3m", "share_of_atoms": 0.25, "formation_energy_eV_per_atom": -2.008, "structure_is_from": "the Materials Project"}], "energy_above_that_mixture_meV_per_atom": 37}, "notes_on_the_results": {"notes": ["Through its 6 Se, Y shares edges with 2 Y and 10 Sc, and corners with 6 Sc. Through its 6 Se, Sc1 shares edges with 2 Y and 10 Sc, and corners with 6 Y. Through its 6 Se, Sc2 shares edges with 4 Y and 8 Sc, and corners with 6 Sc (Sc–Se–Sc 177 to 178°).", "The ScSe in the mixture lies 33 meV per atom below a measured form, which is in space group Fm-3m (COD 1537916).", "No lower state came from starting with parallel or opposed spins."]}, "run_times": {"relaxation_and_ground_state": ["The learned potential PET-MAD, first guess at the structure, which DFT may not use (8 atoms): 10 s on 4 vCPUs (Intel Xeon).", "r²SCAN single point, 9 runs (8 atoms): from 10 s (54 k-points, spin-polarised) to 20 s (540 k-points) on 4 vCPUs (AMD EPYC), summing to 2.0 min.", "r²SCAN single point, 4 runs (spin-polarised, light settings): from 8 s (8 atoms, 225 k-points) to 14 s (16 atoms, 5×5×5 k-mesh) on 16 vCPUs (AMD EPYC), summing to 46 s.", "r²SCAN relaxation, 2 runs (8 atoms): 7 s (240 k-points, 5 steps) and 12 s (540 k-points, 4 steps) on 16 vCPUs (AMD EPYC).", "r²SCAN single point with band energies (8 atoms, 250 k-points, bands at 198 k-points): 8 s on 16 vCPUs (AMD EPYC).", "Together these used 28 vCPU-minutes."]}}